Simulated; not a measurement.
{"formula": "UO2Cl2", "space_group": "Pnma", "property": "point defect", "of": {"defect": "S on Cl's site"}, "method": {"name": "r²SCAN supercell at one k-point, searched from several starting structures in PBEsol, relaxed in VASP, given its energies by single points in our DFT code, corrected for its size, and set against HSE06's band edges", "program": "VASP 6.6.1 for the supercells' structures, with our DFT code for their energies, our DFT code for the band edges and the permittivity, and pydefect 0.10.1 for the correction", "known_error": "Twenty-four acceptors' levels were 0.26 eV from measured ones on average, and mostly too deep; formation energies were 0.5 eV off for Schottky and Frenkel pairs, nearly all in halides, and a like calculation of neutral oxygen vacancies was 0.8 eV off. All those tests but the oxygen vacancies' had VASP's energies for the supercells, and not our DFT code's. The cells weren't relaxed again in our DFT code, which would usually change the energies only slightly. A capture's relaxation and emission peak are more sensitive to that."}, "notes": ["Charges from +3 to −1 were calculated, in a supercell of 60 atoms whose images lie 10.3 Å apart. There, at one mean-value k-point, away from Γ, VASP relaxed 16 defect structures with PBEsol, and then, with r²SCAN, the best at each charge that the defect held. A relaxation stops, often at its first step in the second functional, once it is predicted to gain under 4 meV more in the first or 8 meV in the second, and that gain is counted. One that runs out of steps may have up to 50 meV left. The size correction (after Kumagai and Oba) uses a static permittivity of 5.3 to 14.3 by axis.", "The remaining notes are on the crystal's structure and ground state.", "Where empty 5f levels set the gap, that in r²SCAN can be far narrower than a hybrid functional's, and we haven't tested it against measurement.", "With spin–orbit coupling a gap in r²SCAN is usually too narrow, so it needn't be nearer the real one than the gap without."], "caution": "Some of these results are doubtful; see the notes after them.", "structure": {"cell": {"a": 5.792, "b": 8.471, "c": 8.79}, "sites": [["U", "4c", 0.0665, 0.25, 0.0699], ["O", "4c", 0.2999, 0.25, 0.9449], ["O", "4c", 0.3334, 0.25, 0.2908], ["Cl", "8d", 0.1824, 0.558, 0.1256]], "relaxed_in": "r²SCAN", "starting_structure": "a measured one from the Crystallography Open Database"}, "values": {"host_band_gap_eV": 3.43, "stable_charges": [3, 1, 0, -1], "transition_levels": [{"charges": "+3/+1", "above_valence_band_eV": null, "below_conduction_band_eV": null}, {"charges": "+1/0", "above_valence_band_eV": null, "below_conduction_band_eV": null}, {"charges": "0/-1", "above_valence_band_eV": 2.11, "below_conduction_band_eV": 1.32}], "formation_energy_with_fermi_level_at_valence_band_top_eV": {"+3": null, "+2": 0.23, "+1": null, "0": 2.73, "-1": 4.84}, "formation_energy_with_fermi_level_in_mid_gap_eV": null, "growth_for_these_energies": {"chemical_potentials_from_elements_at_0_K_eV": {"S": -0.85, "Cl": -0.77}, "in_equilibrium_with": ["solid U₂O₃Cl₄ from our own calculations", "solid UO₂Cl (structure by analogy)", "solid UO₂(SO₄) from the Materials Project"]}, "unpaired_electrons": {"+3": null, "+1": null, "0": 1, "-1": 0}, "capture_of_a_carrier": {"charge_before": -1, "captures": "hole", "zero_phonon_line_eV": 2.11, "relaxation_energy_eV": 0.64, "mean_phonon_energy_meV": 45, "huang_rhys_factor": 14.4, "classical_barrier_to_nonradiative_capture_eV": 0.83, "emission_peak_if_radiative_eV": 1.46, "emission_width_at_300_K_eV": 0.48}}, "ground_state": {"method": "r²SCAN", "program": "our DFT code", "energy_above_hull_meV_per_atom": 0, "magnetic_order": "none"}, "notes_on_the_results": {"notes": ["Aligned by the mean electrostatic potential, HSE06's valence-band top lies 0.46 eV below r²SCAN's, and its conduction-band bottom 0.84 eV above r²SCAN's, whose gap is 2.14 eV with the supercell's settings. These values leave out spin–orbit coupling, which narrows the ground state's gap by 0.34 eV. Unless it is said below, a deep level stays put while those edges move, so its depth changes by that edge's shift.", "The formation energies and levels are from single points in our DFT code with r²SCAN, at the same k-point, on the structures that VASP relaxed: the perfect cell's and the defect's at charges of +3, +2, +1, 0 and −1. The elements' energies are our DFT code's too, as the chemical potentials are. The structures, the spins, the orbitals that decide which states count and the relaxation that follows a capture are VASP's. So are r²SCAN's own gap and band edges above, and the energy by which the perfect crystal traps a carrier, which therefore compares only roughly with the energies here.", "At a charge of −1, it has 2 U at 2.60 Å, 4 O at 3.12 to 3.29 Å and 2 Cl at 3.19 to 3.30 Å, where Cl had 2 U at 2.74 to 2.77 Å, 4 O at 3.11 to 3.29 Å and 2 Cl at 3.21 to 3.25 Å. At a charge of 0, with one unpaired electron and 76% of the atoms' spin on one S, it has 2 U at 2.75 to 2.79 Å, 5 O at 3.09 to 3.31 Å and 3 Cl at 3.25 to 3.32 Å, where Cl had 2 U at 2.74 to 2.77 Å, 5 O at 3.11 to 3.38 Å and 2 Cl at 3.21 to 3.25 Å, and lies 0.3 Å off the site. At a charge of +1, it has 1 Cl at 2.07 Å, 2 U at 2.80 Å and 2 O at 3.23 Å, where Cl had 2 U at 2.74 to 2.77 Å, 4 O at 3.11 to 3.29 Å and 2 Cl at 3.21 to 3.25 Å (of which 2 O are now 3.43 to 3.73 Å away and 1 Cl is now 3.50 Å away), and lies 0.7 Å off the site. At a charge of +3, it has 3 Cl at 1.99 to 2.86 Å and 2 O at 3.20 to 3.39 Å, where Cl had 2 U at 2.74 to 2.77 Å, 4 O at 3.11 to 3.29 Å and 2 Cl at 3.21 to 3.25 Å (of which 2 U are now 2.98 to 3.22 Å away, 2 O are now 3.34 to 3.77 Å away and 1 Cl is now 3.51 Å away), and lies 1.1 Å off the site, and one Cl atom has moved 2.5 Å towards the defect's site.", "By these energies the crystal can't form from Cl₂ and O₂ at 1000 K and 1 bar (−1.20 eV for Cl and −1.10 eV for O), so the growth that needs the least of those gases is taken, whether or not it is the best.", "At a charge of −1 the defect can capture a hole from the valence-band top, which frees 2.11 eV. The atoms then move, by 3.4 amu^½ Å in mass-weighted distance, and give 0.64 eV to phonons, so the emission peaks at 1.46 eV. Of that relaxation, 0.22 eV is the correction for the cell's size, mostly for the ions' polarisation beyond it. The motion and its forces are only those within the cell. By the forces that set off that motion, the phonons' mean energy is 45 meV, and so the Huang–Rhys factor is 14. That makes the band 0.40 eV wide at half its height in the cold, and 0.48 eV at 300 K. The two states' parabolas cross 0.83 eV up, which is the classical barrier to capture without light. Any error in HSE06's gap passes into these energies. Stiff modes rule the phonons' mean energy, so the Huang–Rhys factor is a lower bound. The hole is taken from its band's edge, though by this method it first traps itself in this crystal, by 0.79 eV, which would lower the zero-phonon line by as much. In our tests in GaN, this method's emission peaks were 0.15 to 0.9 eV too low.", "Much of the conduction-band bottom lies on U, whose 5f levels r²SCAN misplaces, so the defect's levels are less sure than usual.", "With the Fermi level near enough to the valence-band top its energy is below zero, so it would form until it had pushed the Fermi level back.", "The size correction reaches 1.7 eV, so the energy at a charge of +3 is less sure. By this method, the last hole at a charge of +3 is bound hardly more deeply, if at all, than one that traps itself in the perfect crystal, which gains 0.79 eV with its self-interaction avoided. So it may belong or pass to the host, and that charge may not be stable. The charge 0 came out stable by no more than this method's error, so it may not be stable at all. Only the nearest neighbours are listed, so longer bonds may be left out. HSE06 often makes so wide a gap too narrow, by a few tenths of an eV or, in the widest, by over 2 eV, so levels may lie further from one edge or both than is given, and one just inside the true gap may be missed. The edges' error also passes into the formation energies of charged states, and of those with a shallow or localised carrier.", "At a charge of +1 this S may be lower if it bonds to a chalcogen atom of the host's, which the search didn't try at that charge. So the values that this is likeliest to change aren't given, and the others are for the structures that were found.", "With two or more holes, this defect may have a lower structure than the search found, since the atoms around it can then bond or move in more ways than were tried. So the values that this is likeliest to change aren't given, and the others are for the structures that were found."]}, "run_times": {"this_property": ["Our DFT code, r²SCAN single point, 7 runs: from 41 s (20 atoms, 24 k-points) to 4.8 min (60 atoms, 1 k-point, spin-polarised, charged cell) on 4 vCPUs, summing to 21 min.", "Our DFT code, HSE06 single point with band energies (20 atoms, 36 k-points, bands at 3 k-points): 5.5 min on 16 vCPUs (Intel Xeon).", "Our DFT code, r²SCAN single point with band energies (20 atoms, 54 k-points, bands at 4 k-points): 10 s on 4 vCPUs (AMD EPYC).", "Our DFT code, r²SCAN DFPT Γ-point phonons, permittivity and Born charges with their ground state (20 atoms, 54 k-points, 96-point k-mesh for the field's response in a reduced basis): 18 min on 16 vCPUs (Intel Xeon).", "pydefect, finite-size charge corrections, 18 runs: 2 to 3 s each on 4 vCPUs, summing to 39 s.", "Its runs, timed or not, include those on the perfect crystal, and any on an element, but not those behind its hull of competing phases."]}}